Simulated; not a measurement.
{"film": "amorphous In–Ga oxide (In:Ga = 1:2)", "defect": "two H in an oxygen vacancy", "method": "Plane-wave PAW DFT in VASP 6.6.1, with the potentials In_d, Ga_d_GW, Zn, O and H, at 450 eV, in a periodic amorphous cell of about 72 metal atoms, made self-consistent at the one k-point (¼, ¼, ¼). Each run begins with a rough one in PBEsol, which in a charged cell gives a BRMIX warning, as it starts from neutral atoms. Every run is a single point at a structure that r²SCAN relaxed in our DFT code, in a cell that a learned potential had quenched. A defect's structure is a minimum from a search about one site. It needn't be the lowest there, nor its charge the stable one. The cell has one defect for about 100 O, and a uniform background cancels any charge. Its O are matched to the perfect film's by the least movement, which also names any vacant site, and a distance from the defect is from the nearest of that site and its H. r²SCAN and LAK are meta-GGAs, and HSE06 is a screened hybrid. A shift is a core electron's binding energy, as XPS sees it, less its element's mean in the perfect cell. An initial-state shift has no hole, and is that of the depth of r²SCAN's 1s level, for the metals too. A shift with the hole comes from the cost in total energy of taking an electron from one atom's O 1s, In 3d, Ga 2p or Zn 2p shell and out of the cell, while the valence electrons relax, without spin, and the atoms and the other core electrons are held. That cost less the 1s level's depth is set against its mean over eight O, or two atoms of that metal, drawn at random from the perfect cell, and the difference is added to the initial-state shift. A defect's cell is aligned with the perfect one on the levels of the half of the atoms that lie furthest from the defect. The atoms described are any hydroxyl's O, the nearest metal to any H on metal and, where electrons are trapped, the nearby metal or pair of metals whose spheres gain most s electrons in r²SCAN. Beside an H, those must also match the metals that hold the electrons in our DFT code. If that leaves no O or no metal, the most changed one is added, which is that within 4 Å whose 1s level the defect moves most, up or down. In, Ga and Zn count as bonded to O within 2.65, 2.35 and 2.5 Å, and to H within 2.45, 2.2 and 2.25, and H to O within 1.3. Sites with no such form, which can be most of them, give no value. Two sites that lead to one form count once, and a quantity is over those that have it in all its methods.", "film's_making": "The film is modelled by 8 cubic, periodic and stoichiometric cells of 180 atoms, with no surface and no hydrogen of their own. A learned potential cooled each from a melt, at 10 K/ps from 1,900 to 700 K, at no pressure. r²SCAN relaxed the cells to zero pressure, though a cube keeps a shear stress of about 1 GPa, and aged them: it put a vacancy (neutral, and +2) or a proton at each O, or a hydride beside each metal atom, relaxed, undid that and relaxed again, and kept any form that was over 0.04 eV lower with no O–O or metal–metal bond. A wider search can still find lower ones. A sputtered or ALD film isn't made so, and its structure may differ.", "known_errors": "An initial-state shift can have the wrong sign beside a defect: in our first 450 or so defects, r²SCAN's hole added 0.4 to 1.0 eV at a hydroxyl, and took 0.3 to 1.0 eV from a metal with trapped electrons, 0.2 ± 0.1 from a hydride's metal and 0.1 ± 0.2 from an O beside a vacancy. Beside a charged defect that was alone, with no free carriers, the shifts would be roughly 0.2 eV higher for each positive charge and lower for each negative one, which can be 100% of them, and that isn't added. The few drawn atoms leave the zero of the shifts with a hole unsure by about 0.04 eV, or 8% of a shift of 0.5 eV. In five defects' cells, a cutoff of 600 eV or four k-points moved r²SCAN's shifts by at most 0.01 eV, or 2% of their mean size. Between gases, such shifts were within about 5% of those of PySCF with all electrons, though each metal had only two or three gases. No larger cell was tried, and no second code has repeated a film.", "lab_check": "Against hydroxyls' measured O 1s shifts in eight crystalline hydroxides and oxyhydroxides, r²SCAN's were 14% (0.16 eV) off on average, mostly too small, which passes our bar of 25%. LAK's and HSE06's were 12% off. In amorphous InGaZnO₄, ZnGa₂O₄ and ZnAl₂O₄, seven separations of O 1s from a metal's line, less the same in that metal's own oxide, were 92% (0.23 eV) off in r²SCAN, which misses that bar, though the sources themselves scatter by 0.1 to 0.3 eV. The shifts of metal–metal bonds in GaSe and InSe had the right sign and were 33% too small, but are too few for a test. No shift at a vacancy or a hydride was checked.", "summary_of": "XPS shifts", "density_g/cm³": 5.82, "cells": 8, "the Ga 2p shift of the nearest metal to an H on metal at charge +2, with the hole, in eV": {"values": 8, "how_many_of_those_are_of_a_form_that": {"relaxes to another structure in HSE06": 1, "leaves a lasting rearrangement of the film": 1}, "mean": {"r²SCAN": 0.2, "LAK": 0.21, "HSE06": 0.2}, "standard_deviation": {"r²SCAN": 0.21, "LAK": 0.22, "HSE06": 0.23}, "least": {"r²SCAN": -0.04, "LAK": -0.04, "HSE06": -0.07}, "most": {"r²SCAN": 0.53, "LAK": 0.52, "HSE06": 0.58}, "mean_by_the_atom's_neighbours,_or_for_a_hydroxyl's_H_by_its_O's": {"3 O and 1 H (4 values)": {"r²SCAN": 0.2, "LAK": 0.2, "HSE06": 0.2}, "4 O and 1 H (4 values)": {"r²SCAN": 0.21, "LAK": 0.23, "HSE06": 0.2}}}, "the Ga 2p shift of the nearest metal to an H on metal at charge 0, with the hole, in eV": {"values": 15, "how_many_of_those_are_of_a_form_that": {"leaves a lasting rearrangement of the film": 5}, "mean": {"r²SCAN": -0.22, "LAK": -0.21, "HSE06": -0.24}, "standard_deviation": {"r²SCAN": 0.21, "LAK": 0.21, "HSE06": 0.22}, "least": {"r²SCAN": -0.75, "LAK": -0.74, "HSE06": -0.8}, "most": {"r²SCAN": 0.06, "LAK": 0.06, "HSE06": 0.04}, "mean_by_the_atom's_neighbours,_or_for_a_hydroxyl's_H_by_its_O's": {"3 O and 1 H (6 values)": {"r²SCAN": -0.15, "LAK": -0.16, "HSE06": -0.18}, "4 O and 1 H (9 values)": {"r²SCAN": -0.27, "LAK": -0.25, "HSE06": -0.29}}}, "the O 1s shift of a hydroxyl's O at charge +2, with the hole, in eV": {"values": 8, "how_many_of_those_are_of_a_form_that": {"relaxes to another structure in HSE06": 1, "leaves a lasting rearrangement of the film": 1}, "mean": {"r²SCAN": 1.26, "LAK": 1.38, "HSE06": 1.26}, "standard_deviation": {"r²SCAN": 0.42, "LAK": 0.42, "HSE06": 0.43}, "least": {"r²SCAN": 0.69, "LAK": 0.82, "HSE06": 0.67}, "most": {"r²SCAN": 1.94, "LAK": 2.08, "HSE06": 1.97}}, "the O 1s shift of the most changed O within 4 Å at charge 0, with the hole, in eV": {"values": 8, "how_many_of_those_are_of_a_form_that": {"leaves a lasting rearrangement of the film": 3}, "mean": {"r²SCAN": -0.24, "LAK": -0.26, "HSE06": -0.25}, "standard_deviation": {"r²SCAN": 0.47, "LAK": 0.48, "HSE06": 0.49}, "least": {"r²SCAN": -0.96, "LAK": -0.99, "HSE06": -0.99}, "most": {"r²SCAN": 0.58, "LAK": 0.58, "HSE06": 0.6}}, "the change from the perfect film in the mean initial-state shift of the O other than a hydroxyl's within 4 Å of the defect at charge +2, in eV": {"values": 8, "how_many_of_those_are_of_a_form_that": {"relaxes to another structure in HSE06": 1, "leaves a lasting rearrangement of the film": 1}, "mean": {"r²SCAN": 0.15}, "standard_deviation": {"r²SCAN": 0.06}, "least": {"r²SCAN": 0.07}, "most": {"r²SCAN": 0.25}}, "the change from the perfect film in the mean initial-state shift of the O within 4 Å of the defect at charge 0, in eV": {"values": 8, "how_many_of_those_are_of_a_form_that": {"leaves a lasting rearrangement of the film": 3}, "mean": {"r²SCAN": -0.06}, "standard_deviation": {"r²SCAN": 0.09}, "least": {"r²SCAN": -0.21}, "most": {"r²SCAN": 0.04}}, "the change from the perfect film in the number of the cell's O other than a hydroxyl's with an initial-state shift of over +0.8 eV at charge +2": {"values": 8, "how_many_of_those_are_of_a_form_that": {"relaxes to another structure in HSE06": 1, "leaves a lasting rearrangement of the film": 1}, "mean": {"r²SCAN": 1.25}, "standard_deviation": {"r²SCAN": 1.58}, "least": {"r²SCAN": -1.0}, "most": {"r²SCAN": 4.0}}, "the change from the perfect film in the number of the cell's O with an initial-state shift of over +0.8 eV at charge 0": {"values": 8, "how_many_of_those_are_of_a_form_that": {"leaves a lasting rearrangement of the film": 3}, "mean": {"r²SCAN": -0.38}, "standard_deviation": {"r²SCAN": 0.92}, "least": {"r²SCAN": -2.0}, "most": {"r²SCAN": 1.0}}}